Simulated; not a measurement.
{"formula": "La2S3", "space_group": "Pnma", "property": "relaxed structure and ground state", "method": {"name": "r²SCAN+rVV10", "program": "dft", "in_general": "The crystal is relaxed with density functional theory in a plane-wave PAW code, using r²SCAN+rVV10, with spin. That is r²SCAN, a meta-GGA functional, with the nonlocal rVV10 term for dispersion forces. DFT starts from a learned potential's guess (PET-MAD or PET-OMat) where that lies near the starting structure, and from the starting structure too where the guess goes far. A few collinear magnetic orders are tried wherever a moment survives, and the relaxation keeps the starting symmetry unless such an order lowers it. All this is at 0 K, for perfectly ordered crystals, without zero-point energy, spin–orbit coupling or a Hubbard U."}, "values": {"volume_Å3_per_atom": 24.94, "density_g_per_cm3": 4.98, "formation_energy_eV_per_atom": -2.538, "cohesive_energy_eV_per_atom": 6.08, "band_gap_eV": 1.28, "least_direct_gap_eV": 1.28, "magnetic_order": "none"}, "structure": {"cell": {"a": 7.587, "b": 4.15, "c": 15.844}, "sites": [["La", "4c", 0.145, 0.25, 0.2045], ["La", "4c", 0.2645, 0.25, 0.9558], ["S", "4c", 0.0103, 0.25, 0.3903], ["S", "4c", 0.1462, 0.25, 0.7802], ["S", "4c", 0.3714, 0.25, 0.567]], "relaxed_in": "r²SCAN+rVV10", "starting_structure": "a measured one from the Crystallography Open Database", "before_relaxation": {"space_group": "Pnma", "cell": {"a": 7.66, "b": 4.22, "c": 15.95}, "sites": [["La", "4c", 0.146, 0.25, 0.204], ["La", "4c", 0.265, 0.25, 0.955], ["S", "4c", 0.009, 0.25, 0.391], ["S", "4c", 0.144, 0.25, 0.779], ["S", "4c", 0.371, 0.25, 0.566]]}}, "measured": ["Measured at an unlisted temperature: a = 7.660 Å, b = 4.220 Å and c = 15.950 Å (Materials Research Bulletin 4, 227, 1969; COD 1527122). The relaxed volume is 3.2% smaller. In the measured cell, the relaxed fractional coordinates put every atom within 0.03 Å of its measured place."], "notes_on_the_results": {"notes": ["Relaxed La₂S₃: space group Pnma, 20 atoms in the primitive cell, 24.94 Å³ per atom, 4.98 g/cm³", "Neighbours: La1 has 8 S at 2.87 to 3.15 Å. La2 has 7 S at 2.88 to 3.07 Å. S1 has 5 La at 2.88 to 3.15 Å. S2 has 5 La (2 at 2.87, 1 at 2.92 and 2 at 3.04 Å). S3 has 5 La (2 at 2.91, 1 at 3.00 and 2 at 3.01 Å).", "Formation energy: −2.538 eV per atom, from double hcp La (space group P6_3/mmc) and orthorhombic S₈ (space group Fddd).", "Magnetism: no moments survive from a start with parallel spins.", "Band gap (r²SCAN+rVV10): 1.28 eV, direct, at Γ."]}, "run_times": {"this_calculation": ["r²SCAN+rVV10 single point (20 atoms, 16 k-points, spin-polarised): 59 s on 4 vCPUs (AMD EPYC).", "r²SCAN+rVV10 single point (20 atoms, 80 k-points): 11 s on 16 vCPUs (AMD EPYC).", "r²SCAN+rVV10 relaxation (20 atoms, 16 k-points, 5 steps): 11 s on 16 vCPUs (AMD EPYC).", "r²SCAN+rVV10 single point with band energies (20 atoms, 24 k-points, bands at 44 k-points): 15 s on 16 vCPUs (Intel Xeon).", "r²SCAN+rVV10 single point with band energies (20 atoms, 24 k-points, bands at 4 k-points): 12 s on 4 vCPUs (AMD EPYC).", "Together these used 15 vCPU-minutes."]}}